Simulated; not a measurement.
{"formula": "CuRhO2", "space_group": "R-3m", "property": "Bader charges", "method": {"name": "r²SCAN, with Bader's analysis of the density", "program": "our DFT code", "known_error": "In our tests on over 100 crystals, our DFT code's and VASP's mean charges of an element differed by 0.01 e in the median, and by about 0.3 e at most, in perchlorates, where our DFT code's match a calculation with all the electrons."}, "notes": ["A Bader charge is not an oxidation state: in a salt it's usually smaller, and in an alloy it also counts how the atoms share the space.", "Our own script averages the atoms' charges, and gives any maximum of the density on a bond between two like atoms of a non-metal or metalloid to those atoms.", "The remaining notes are on the crystal's structure and ground state.", "r²SCAN puts Cu's and Ag's filled d levels too high, so such a compound's gap is typically 0.8 to 1.5 eV too narrow, and can close."], "values": {"mean_charges_e": {"Cu": 0.61, "Rh": 1.36, "O": -0.99}, "mean_basin_volumes_Å3": {"Cu": 15.1, "Rh": 11.8, "O": 9.9}}, "structure": {"cell": {"a": 3.085, "c": 17.023}, "sites": [["Cu", "3a", 0, 0, 0], ["Rh", "3b", 0, 0, 0.5], ["O", "6c", 0, 0, 0.1072]], "relaxed_in": "r²SCAN", "starting_structure": "a measured one from the Crystallography Open Database"}, "ground_state": {"method": "r²SCAN", "program": "our DFT code", "energy_above_hull_meV_per_atom": 0, "magnetic_order": "none"}, "run_times": {"this_property": ["Our DFT code, r²SCAN single point with Bader charges (4 atoms, 864 k-points): 3 s on 4 vCPUs (AMD EPYC)."]}}